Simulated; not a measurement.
{"formula": "Ba2Mg2Zn", "space_group": "C2/c", "property": "electric field gradients and quadrupole couplings", "method": {"name": "r²SCAN", "program": "dft", "known_error": "In our tests on 74 crystals, none a known magnet or with a U, 83 quadrupole couplings lay typically 10% from the measured ones, but small ones can be far off, and in four salts with nearly degenerate d orbitals Fe's Mössbauer splittings were mostly 1.6 to 3 times too large."}, "notes": ["The gradients are for atoms at rest. Vzz is the tensor's principal value of largest size. A coupling is the size of eQVzz/h, for the isotope's tabulated quadrupole moment Q (Stone, IAEA, INDC(NDS)-0833, 2021).", "The gradients are those of the magnetic state, whose order, uneven filling of the orbitals or slight distortion can give a site a gradient or an asymmetry that the structure's symmetry forbids. Where it makes a site's atoms differ, the largest is given. An NQR line leaves out the hyperfine field of that order, which would split it."], "caution": "Some of these results are doubtful; see the notes after them.", "values": {"sites": {"Ba": {"Vzz_1e21_V_per_m2": -4.29, "asymmetry": 0.83, "isotope": "137Ba", "quadrupole_coupling_size_MHz": 24.5, "highest_NQR_line_MHz": 13.6}, "Mg": {"Vzz_1e21_V_per_m2": -0.74, "asymmetry": 0.96, "isotope": "25Mg", "quadrupole_coupling_size_MHz": 3.56, "highest_NQR_line_MHz": 0.948}, "Zn": {"Vzz_1e21_V_per_m2": -1.76, "asymmetry": 0.23, "Vzz_axis": "at 69° to its shortest bond (to Mg)", "isotope": "67Zn", "quadrupole_coupling_size_MHz": 5.19, "highest_NQR_line_MHz": 1.54}}}, "structure": {"cell": {"a": 12.199, "b": 7.548, "c": 8.073, "beta": 109.68}, "sites": [["Ba", "8f", 0.1678, 0.0806, 0.1425], ["Mg", "8f", 0.0813, 0.3826, 0.4531], ["Zn", "4e", 0, 0.6948, 0.25]], "relaxed_in": "r²SCAN", "starting_structure": "a calculated one from the Alexandria database"}, "ground_state": {"method": "r²SCAN", "program": "dft", "energy_above_hull_meV_per_atom": 49, "magnetic_order": "ferromagnetic", "kind_of_order_is_decided_in_this_method": false}, "notes_on_the_results": {"notes": ["At Ba and Mg, a coarser mesh of k-points may change the gradient by up to a quarter, or by 0.04 × 10²¹ V/m² where it is small.", "Where the asymmetry is near 1, Vzz's sign and axis say little.", "The remaining notes are on the crystal's structure and ground state.", "The magnetic order is undecided, since a rougher run with opposed spins, which are slight within the atomic spheres, ended near or below parallel spins and wasn't followed up. DFT often gives a metal weak moments that the real one lacks, so this one's may not be real."]}, "run_times": {"this_property": ["r²SCAN single point with electric field gradients, 2 runs (10 atoms, spin-polarised): 1.8 min (540 k-points) and 3.8 min (1,152 k-points) on 16 vCPUs (AMD EPYC)."]}}